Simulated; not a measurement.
{"formula": "Bi3(TeO6)(BO3)", "space_group": "P6_3", "property": "point defect", "of": {"defect": "N on O's site", "site": ["O", "6c", 0.1249, 0.5842, 0.7161]}, "method": {"name": "HSE06 supercell at one k-point, with the atoms held where r²SCAN left them after a search in PBEsol, and corrected for its size", "program": "VASP 6.6.1, with our DFT code for the band gap and the permittivities, and pydefect 0.10.1 for the correction", "known_error": "Only two deep acceptors' levels were checked, which were 0.06 and 0.13 eV deeper than measured; it binds localised holes less deeply than our study in r²SCAN, by up to 2 eV in the widest gaps."}, "notes": ["Only the nearest neighbours are listed, so longer bonds may be left out.", "In such a compound of Bi, HSE06's gap may be too wide as well as too narrow, and the levels' depths err with it.", "The remaining notes are on the crystal's structure and ground state.", "With spin–orbit coupling a gap in r²SCAN is usually too narrow, so it needn't be nearer the real one than the gap without."], "caution": "Some of these results are doubtful; see the notes after them.", "structure": {"cell": {"a": 8.798, "c": 5.87}, "sites": [["Bi", "6c", 0.0491, 0.3466, 0], ["B", "2a", 0, 0, 0.1851], ["Te", "2b", "1/3", "2/3", 0.5275], ["O", "6c", 0.079, 0.1799, 0.6798], ["O", "6c", 0.1249, 0.5842, 0.7161], ["O", "6c", 0.2141, 0.7538, 0.3395]], "relaxed_in": "r²SCAN", "starting_structure": "a measured one from the Crystallography Open Database"}, "values": {"host_band_gap_eV": 4.03, "stable_charges": [3, 2, 0, -1], "transition_levels": [{"charges": "+3/+2", "above_valence_band_eV": 0.65, "below_conduction_band_eV": 3.38}, {"charges": "+2/0", "above_valence_band_eV": 1.0, "below_conduction_band_eV": 3.03}, {"charges": "0/-1", "above_valence_band_eV": 1.14, "below_conduction_band_eV": 2.89}]}, "ground_state": {"method": "r²SCAN", "program": "our DFT code", "energy_above_hull_meV_per_atom": 0, "magnetic_order": "none"}, "notes_on_the_results": {"notes": ["Charges from +3 to −1 were calculated, in a supercell of 84 atoms whose images lie 10.6 Å apart. There, at one mean-value k-point, away from Γ, VASP relaxed 19 defect structures with PBEsol, and then, with r²SCAN, the best at each charge that the defect held. A relaxation stops, often at its first step in the second functional, once it is predicted to gain under 4 meV more in the first or 8 meV in the second, and that gain is counted. One that runs out of steps may have up to 50 meV left. The size correction (after Kumagai and Oba) uses a static permittivity of 18 to 44 by axis. Of three sites it is on the one that is lowest at a charge of −1, by 0.23 and 0.26 eV in PBEsol. Its other charges were started only there, and on another site its levels may differ.", "VASP then ran HSE06 on six of the defect's structures and on the perfect cell, with the atoms held. Those are the states that were stable in r²SCAN or might become so, and the hybrid hasn't tested any other charge. The valence-band top is the perfect cell's highest level, moved by r²SCAN's step from its k-point to the true top, and the gap of 4.0 eV is HSE06's by our DFT code. These values leave out spin–orbit coupling, which narrows the ground state's gap by 0.45 eV.", "As the Fermi level rises through the gap, the defect's charge goes from +3 to +2, then 0, then −1. (+3/+2) lies 0.65 eV above the valence-band top and 3.38 eV below the conduction-band bottom. (+2/0) lies 1.00 eV above the valence-band top and 3.03 eV below the conduction-band bottom. It takes more than one electron at once (negative U), and there the charge +1 lies 0.34 eV higher. (0/−1) lies 1.14 eV above the valence-band top and 2.89 eV below the conduction-band bottom.", "Counting from the valence-band top, the study from r²SCAN's energies, in the same gap, has (+3/+2) at 0.67 eV; (+2/0) unsettled at 0.86 eV; (0/−1) at 1.20 eV. That study's energy at a charge of 0 isn't plain r²SCAN's, whose self-interaction tends to spread a carrier. The trapped hole's energy is taken from its orbital, as calculated in the same structure without that carrier.", "At a charge of −1, it has 1 Te at 1.98 Å and 2 Bi at 2.23 to 2.28 Å, where O had 1 Te at 1.95 Å and 1 Bi at 2.29 Å. At a charge of 0, with one unpaired electron and 80% of the atoms' spin on one N, it has 1 Te at 2.02 Å and 2 Bi at 2.32 to 2.47 Å, where O had 1 Te at 1.95 Å and 2 Bi at 2.29 to 2.49 Å. At a charge of +2, with one unpaired electron and 93% of the atoms' spin on one N and one O, it has 1 O at 1.33 Å, 1 Te at 2.02 Å and 1 Bi at 2.44 Å, where O had 1 Te at 1.95 Å and 1 Bi at 2.29 Å, and lies 1.1 Å off the site. At a charge of +3, it has 1 O at 1.22 Å and 1 Te at 2.13 Å, where O had 1 Te at 1.95 Å and 1 Bi at 2.29 Å (of which 1 Bi is now 2.62 Å away), and lies 1.3 Å off the site, and one Bi atom has moved 0.9 Å away from the defect's site.", "At a charge of +3, HSE06 leaves a force of 1.2 eV/Å, net of any in the perfect cell, on an atom, so that state might gain up to some tenths of an eV by relaxing. With self-interaction taken out, the study in r²SCAN traps a hole 1.20 eV from the valence-band top, at a charge of 0. Methods can differ by half an eV or more on such a carrier, even on one structure.", "The remaining notes are on the crystal's structure and ground state.", "Without spin–orbit coupling, a wide gap in r²SCAN of an oxide of Bi is typically within about 10% of the measured edge of absorption."]}, "run_times": {"this_property": ["Our DFT code, HSE06 single point with band energies (28 atoms, 36 k-points, bands at 4 k-points): 3.6 min on 16 vCPUs (AMD EPYC).", "Our DFT code, r²SCAN single point with band energies (28 atoms, 80 k-points, bands at 4 k-points): 34 s on 4 vCPUs (AMD EPYC).", "Our DFT code, r²SCAN DFPT Γ-point phonons, permittivity and Born charges with their ground state (28 atoms, 36 k-points, further k-points of its own for the field's response): 1.8 min on 16 vCPUs (AMD EPYC).", "pydefect, finite-size charge corrections, 31 runs: 2 to 7 s each on 4 vCPUs, summing to 98 s.", "Its runs, timed or not, include those on the perfect crystal, and the semilocal search for the defect's structures."]}}